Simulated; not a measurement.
{"material": "A free film of polar orthorhombic (Pca2₁) ZrO2 with (100) faces, 6 layers of cations thick, in a 1×2 cell, at its crystal's own lattice, bare, doped with 1 × (2 Dy for Zr and 1 O vacancy) in the cell", "series": ["A free film of polar orthorhombic (Pca2₁) ZrO2 with (100) faces, 6 layers of cations thick, in a 1×2 cell, at its crystal's own lattice, bare, doped with 1 × (a dopant's neutral group) in the cell. What changes is the dopant.", "A free film of ZrO2, 6 layers of cations thick, with 4 in each, at its crystal's own lattice, doped with 1 × (2 Dy for Zr and 1 O vacancy) in the cell. What changes is the phase and its face.", "A free film of a compound in the phase polar orthorhombic (Pca2₁) with (100) faces, 6 layers of cations thick, in a 1×2 cell, at its crystal's own lattice, bare, doped with 1 × (2 Dy for the host's cation and 1 O vacancy) in the cell. What changes is the compound."], "method": "Plane-wave PAW DFT in VASP 6.6.1, with static nuclei and a 600 eV cutoff, on a neutral periodic film of Zr22Dy2O47 with 14 Å of vacuum and a dipole correction. It was cut from the crystal's r²SCAN+rVV10 structure (indexed on a cell of 5.273, 5.062 and 5.085 Å at 90.0°, 90.0° and 90.0°), with a face of 5.062 × 10.169 Å at 90.0°. The 4f shell of Dy is held in the core. Energies are on a 2×1 k-mesh that is shifted off Γ. Levels are on a 2×1 one with Γ, which can miss a band's edge, and so are HSE06's energies, as differences from r²SCAN+rVV10's. One-shot HSE06 is HSE06's energy and levels on r²SCAN+rVV10's orbitals, without self-consistency. There is no vibrational energy, substrate or electrode. The cell has 24 cation sites, 4 in each layer, so the dopants aren't dilute. At each depth the learned potential PET-MAD, with an electrostatic term of ours, searched their sites and surroundings, from the undoped film's r²SCAN+rVV10 structure. The dopants stay in the named layers of cations, or for an anion beside them, and anything that only balances their charge may lie about a layer further. The middle is only 2 layers under a face's, so it isn't the bulk. It is both central layers, which dopants may share, so the sign of the vacuum's step there can depend on which the search took. r²SCAN+rVV10 relaxed the lowest few, with every atom free and steps from PET-MAD, and the other functionals' values are single points on the lowest that keeps the phase, or failing that the lowest. For the solution energy the undoped film takes up 2 cations of bixbyite Dy2O3 and gives off 2 cations of monoclinic ZrO2. By our own mark, a doped film keeps its phase if the bonds of the half of its cations that lie furthest from the dopants are, as vectors, within 0.16 Å of the undoped film's on average.", "known_errors": ["r²SCAN+rVV10's segregation energies, against 4 estimated from annealed surfaces (Y in ZrO2 and Al2O3, Ca in MgO and Mg in Al2O3): 143% off on average (our mark is 50%), and 3 are too large in size; 4 of 4 have the right sign. This missed our marks. Their trends across dopants, and the solution energies, are unchecked.", "The crystals' ionisation energies in HSE06, one-shot or self-consistent, against 9 from photoemission on oxides and GaN: 7% off on average (our mark is 10%), and 3 are too large in size; the changes between them are 71% off (mark 50%), and 24 of 27 go the right way. This missed our marks.", "A search with twice the effort, from another seed, found a lower form, by over 0.05 eV a cell, in 3 of 35 of the dopants' depths that keep their phase. The largest gain was 1.05 eV a cell, or 70% of their mean solution energy.", "In PBEsol, Quantum ESPRESSO's energies for each area differ from VASP's by 1.1% on average, in 82 of our bare films.", "On average over the 319 of our bare ZrO2 films that had both, one-shot HSE06 differs from self-consistent HSE06 by 0.2% in the energy for each area, +0.05 eV (+0.6%) in the ionisation energy and +0.12 eV (+2.4%) in the gap.", "A dopant's own empty level may be further off. One-shot gaps are wider than self-consistent ones by 10% in TiO2, 32% in CeO2, and within 5% of them in our other compounds that had both.", "A doped film often has several nearly tied forms, and which is lowest can change the vacuum's step by 1 eV, or as much as its whole size."], "doubts": ["Some of these results are doubtful; see the notes after them."], "thickness_at_the_crystal's_density_nm": 1.58, "segregation_energy_eV_per_Dy": {"about": "The film's energy with the dopants there, over that with them in its middle.", "in the top layer": {"r²SCAN+rVV10": -0.411, "r²SCAN": -0.358, "PBEsol": -0.362, "LDA": -0.458, "one-shot HSE06": -0.345, "methods_agree_on_the_sign": "yes"}, "in the second layer": {"r²SCAN+rVV10": -0.464, "r²SCAN": -0.478, "PBEsol": -0.529, "LDA": -0.504, "one-shot HSE06": -0.537, "methods_agree_on_the_sign": "yes"}}, "about_the_edges": "Against the vacuum beside each face. The film's own edges are its last filled and first empty levels, wherever in the film they lie.", "the_undoped_film's_own_edges_eV": {"r²SCAN+rVV10": {"top": {"ionisation_energy": 7.57, "electron_affinity": 3.57}, "bottom": {"ionisation_energy": 7.57, "electron_affinity": 3.57}, "gap": 4.01}, "one-shot HSE06": {"top": {"ionisation_energy": 8.34, "electron_affinity": 3.12}, "bottom": {"ionisation_energy": 8.34, "electron_affinity": 3.12}, "gap": 5.21}}, "about_the_sites": "Coordinations are Hoppe's effective ones, with their weighted bond lengths, and charges are Bader's. A vacancy's place is the undoped film's O site that is left over when the others are paired with the doped film's anions. Those often move so that two or more sites share the vacancy, and another of them, a few Å away, could then as well have been given.", "with_the_dopants": {"in the top layer": {"search": "PET-MAD relaxed 807 starts, of which 142 left the phase, and r²SCAN+rVV10 relaxed 4. Of PET-MAD's starts, 11 came from the forms that like dopants or hosts take. The others ended -0.25 (out of the phase), +0.02 and +0.04 eV from this one.", "r²SCAN+rVV10_change_in_the_bonds_far_from_them_A": 0.02, "that_change_in_each_layer_from_the_top_A": [0.78, 0.38, 0.13, 0.04, 0.02, 0.01], "solution_energy_eV_per_Dy": {"r²SCAN+rVV10": 0.216, "r²SCAN": 0.277, "PBEsol": 0.155, "LDA": -0.008, "one-shot HSE06": 0.245, "methods_agree_on_the_sign": "too close to tell"}, "change_from_the_undoped_film_in_the_top's_vacuum_over_the_bottom's_eV": {"r²SCAN+rVV10": -1.04, "r²SCAN": -1.04, "PBEsol": -1.0, "LDA": -0.98}, "the_film's_own_edges_eV": {"r²SCAN+rVV10": {"top": {"ionisation_energy": 6.55, "electron_affinity": 2.53}, "bottom": {"ionisation_energy": 7.58, "electron_affinity": 3.57}, "gap": 4.01}, "one-shot HSE06": {"top": {"ionisation_energy": 7.31, "electron_affinity": 2.09}, "bottom": {"ionisation_energy": 8.35, "electron_affinity": 3.12}, "gap": 5.23}}, "r²SCAN+rVV10_sites": [{"what": "Dy", "depth_under_the_top_layer_A": -0.23, "coordination": 4.1, "bond_A": 2.187, "bader_charge_e": 2.07}, {"what": "Dy", "depth_under_the_top_layer_A": -0.06, "distances_to_those_before_A": [3.8], "coordination": 4.9, "bond_A": 2.198, "bader_charge_e": 2.08}, {"what": "O vacancy", "depth_under_the_top_layer_A": -1.08, "distances_to_those_before_A": [2.54, 2.43]}]}, "in the second layer": {"search": "PET-MAD relaxed 809 starts, of which 185 left the phase, and r²SCAN+rVV10 relaxed 5. Of PET-MAD's starts, 13 came from the forms that like dopants or hosts take. The others ended +0.52 (out of the phase), +0.66, +0.79 and +0.87 eV from this one.", "r²SCAN+rVV10_change_in_the_bonds_far_from_them_A": 0.02, "that_change_in_each_layer_from_the_top_A": [0.99, 0.52, 0.09, 0.03, 0.01, 0.01], "solution_energy_eV_per_Dy": {"r²SCAN+rVV10": 0.164, "r²SCAN": 0.157, "PBEsol": -0.013, "LDA": -0.054, "one-shot HSE06": 0.053, "methods_agree_on_the_sign": "no"}, "change_from_the_undoped_film_in_the_top's_vacuum_over_the_bottom's_eV": {"r²SCAN+rVV10": -0.06, "r²SCAN": -0.06, "PBEsol": -0.05, "LDA": -0.04}, "the_film's_own_edges_eV": {"r²SCAN+rVV10": {"top": {"ionisation_energy": 7.53, "electron_affinity": 3.52}, "bottom": {"ionisation_energy": 7.58, "electron_affinity": 3.57}, "gap": 4.01}, "one-shot HSE06": {"top": {"ionisation_energy": 8.29, "electron_affinity": 3.07}, "bottom": {"ionisation_energy": 8.35, "electron_affinity": 3.13}, "gap": 5.22}}, "r²SCAN+rVV10_sites": [{"what": "Dy", "depth_under_the_top_layer_A": 2.39, "coordination": 6.6, "bond_A": 2.299, "bader_charge_e": 2.16}, {"what": "Dy", "depth_under_the_top_layer_A": 2.61, "distances_to_those_before_A": [4.8], "coordination": 5.5, "bond_A": 2.265, "bader_charge_e": 2.1}, {"what": "O vacancy", "depth_under_the_top_layer_A": 1.08, "distances_to_those_before_A": [4.22, 2.45]}]}, "in the middle": {"search": "PET-MAD relaxed 835 starts, of which 514 left the phase, and r²SCAN+rVV10 relaxed 5. Of PET-MAD's starts, 15 came from the forms that like dopants or hosts take. The others ended -0.32 (out of the phase), -0.32 (out of the phase), -0.15 (out of the phase) and +0.00 eV from this one.", "r²SCAN+rVV10_change_in_the_bonds_far_from_them_A": 0.12, "that_change_in_each_layer_from_the_top_A": [0.02, 0.04, 0.12, 0.37, 0.41, 0.34], "solution_energy_eV_per_Dy": {"r²SCAN+rVV10": 0.628, "r²SCAN": 0.635, "PBEsol": 0.516, "LDA": 0.45, "one-shot HSE06": 0.59, "methods_agree_on_the_sign": "yes"}, "change_from_the_undoped_film_in_the_top's_vacuum_over_the_bottom's_eV": {"r²SCAN+rVV10": 0.32, "r²SCAN": 0.32, "PBEsol": 0.29, "LDA": 0.28}, "the_film's_own_edges_eV": {"r²SCAN+rVV10": {"top": {"ionisation_energy": 7.58, "electron_affinity": 3.87}, "bottom": {"ionisation_energy": 7.26, "electron_affinity": 3.55}, "gap": 3.71}, "one-shot HSE06": {"top": {"ionisation_energy": 8.35, "electron_affinity": 3.43}, "bottom": {"ionisation_energy": 8.03, "electron_affinity": 3.11}, "gap": 4.92}}, "r²SCAN+rVV10_sites": [{"what": "Dy", "depth_under_the_top_layer_A": 7.89, "coordination": 6.4, "bond_A": 2.244, "bader_charge_e": 2.09}, {"what": "Dy", "depth_under_the_top_layer_A": 7.9, "distances_to_those_before_A": [3.72], "coordination": 5.5, "bond_A": 2.219, "bader_charge_e": 2.07}, {"what": "O vacancy", "depth_under_the_top_layer_A": 9.11, "distances_to_those_before_A": [2.39, 2.1]}]}}, "r²SCAN+rVV10_structure_with_the_dopants_in_the_second_layer": {"cell_A": [[5.062, 0.0, 0.0], [0.0, 10.169, 0.0], [0.0, 0.0, 29.5]], "fractional_positions": {"O": "0.4084 0.0746 0.7633; 0.8697 0.2803 0.7623; 0.3474 0.7513 0.7586; 0.3481 0.4207 0.7480; 0.8672 0.5747 0.7153; 0.0406 0.0483 0.7025; 0.4787 0.2500 0.6809; 0.1445 0.7616 0.6719; 0.5564 0.9316 0.6709; 0.9883 0.3107 0.6705; 0.4672 0.5196 0.6676; 0.1034 0.0411 0.6060; 0.0749 0.5245 0.6040; 0.5638 0.2428 0.5906; 0.5373 0.7431 0.5883; 0.5457 0.4887 0.5792; 0.5597 0.9914 0.5786; 0.0400 0.7738 0.5741; 0.0809 0.2834 0.5698; 0.9751 0.0304 0.5158; 0.9611 0.5350 0.5152; 0.4971 0.2411 0.5014; 0.4774 0.7403 0.5010; 0.4897 0.4897 0.4904; 0.4989 0.9898 0.4894; 0.9746 0.2813 0.4790; 0.9635 0.7825 0.4781; 0.0757 0.5301 0.4251; 0.0785 0.0309 0.4250; 0.5562 0.2383 0.4130; 0.5535 0.7384 0.4128; 0.5499 0.4876 0.3991; 0.5498 0.9874 0.3986; 0.0775 0.2781 0.3884; 0.0763 0.7784 0.3883; 0.9819 0.5214 0.3340; 0.9834 0.0208 0.3339; 0.5050 0.2376 0.3251; 0.5026 0.7376 0.3250; 0.5055 0.4865 0.3052; 0.5065 0.9865 0.3049; 0.9877 0.2648 0.2985; 0.9857 0.7650 0.2982; 0.0247 0.4977 0.2420; 0.0255 0.9981 0.2418; 0.5173 0.2350 0.2368; 0.5160 0.7345 0.2367", "Zr": "0.1960 0.2159 0.7339; 0.3219 0.9231 0.7261; 0.2500 0.6028 0.7210; 0.7073 0.3899 0.7163; 0.3008 0.3668 0.6242; 0.2929 0.8748 0.6192; 0.2833 0.6100 0.5468; 0.2923 0.1189 0.5461; 0.7595 0.3632 0.5377; 0.7501 0.8627 0.5343; 0.7662 0.1144 0.4564; 0.7585 0.6117 0.4561; 0.2899 0.3617 0.4466; 0.2871 0.8618 0.4463; 0.2833 0.6131 0.3657; 0.2845 0.1130 0.3654; 0.7639 0.3615 0.3571; 0.7622 0.8616 0.3568; 0.7655 0.6157 0.2731; 0.7668 0.1159 0.2731; 0.2799 0.3607 0.2685; 0.2792 0.8606 0.2684", "Dy": "0.7658 0.1137 0.6433; 0.7984 0.6426 0.6359"}}, "notes_on_the_results": {"doubts": ["The film with the dopants in the top layer is only metastable. Another, in which the bonds far from them change by 0.45 Å, lies 0.25 eV a cell lower in r²SCAN+rVV10. No barrier towards the lower film was calculated, so this one may only rest on a shoulder on the way there.", "PET-MAD hasn't shown that the film with the dopants in the second layer returns to its phase with the host's own atoms put back, so its values may include a lasting rearrangement of the host.", "The film with the dopants in the middle is only metastable. Another, in which the bonds far from them change by 0.25 Å, lies 0.32 eV a cell lower in r²SCAN+rVV10. No barrier towards the lower film was calculated, so this one may only rest on a shoulder on the way there.", "With the dopants in the middle, the bonds of a face's layer change by 0.34 Å, though the film passes our mark, so the values that count from it include that rearrangement.", "The undoped film may have such a lower form too, whether or not its own record has found one, so this doesn't show that the dopants cause it."]}, "run_times": ["a crystal's r²SCAN+rVV10 relaxation in VASP, with steps from PET-MAD, 10 runs (12 to 24 atoms): 274 to 1,537 s each on 16 vCPUs (AMD EPYC, Intel Xeon).", "a search of the faces with the learned potential PET-MAD, 4 runs (36 to 72 atoms): 157 to 364 s each on 16 vCPUs (AMD EPYC, Intel Xeon).", "a film's r²SCAN+rVV10 relaxation in VASP, with steps from PET-MAD, 18 runs (36 to 72 atoms): 487 to 1,897 s each on 16 vCPUs (AMD EPYC, Intel Xeon).", "a crystal's r²SCAN+rVV10 relaxation in VASP, with steps from PET-MAD, 2 runs (12 atoms): 330 to 446 s each on 8 vCPUs (Intel Xeon).", "a search of the dopants' sites with the learned potential PET-MAD, 12 runs (71 atoms): 272 to 630 s each on 32 vCPUs (AMD EPYC, Intel Xeon).", "a search of the dopants' sites with the learned potential PET-MAD, 8 runs (71 atoms): 45 to 243 s each on 8 vCPUs (AMD EPYC, Intel Xeon).", "a film's single points in VASP, in r²SCAN+rVV10, r²SCAN, PBEsol and the LDA, with Bader's charges by critic2, 4 runs (71 to 72 atoms): 1,384 to 1,778 s each on 16 vCPUs (AMD EPYC, Intel Xeon).", "a film's one-shot HSE06 single point in VASP, after one in r²SCAN+rVV10, 4 runs (71 to 72 atoms): 992 to 1,314 s each on 16 vCPUs (AMD EPYC).", "a crystal's single points in VASP, in r²SCAN+rVV10, r²SCAN, PBEsol and the LDA, with Bader's charges by critic2 (24 atoms): 497 s on 8 vCPUs (AMD EPYC).", "a crystal's one-shot HSE06 single point in VASP, after one in r²SCAN+rVV10, 2 runs (24 to 40 atoms): 267 to 562 s each on 16 vCPUs (AMD EPYC).", "a crystal's r²SCAN+rVV10 relaxation in VASP, with steps from PET-MAD (40 atoms): 1,267 s on 32 vCPUs (AMD EPYC).", "a crystal's single points in VASP, in r²SCAN+rVV10, r²SCAN, PBEsol and the LDA, with Bader's charges by critic2 (40 atoms): 959 s on 32 vCPUs (AMD EPYC).", "a crystal's single points in VASP, in r²SCAN+rVV10, r²SCAN, PBEsol and the LDA, with Bader's charges by critic2 (12 atoms): 179 s on 16 vCPUs (AMD EPYC).", "a crystal's one-shot HSE06 single point in VASP, after one in r²SCAN+rVV10 (12 atoms): 197 s on 8 vCPUs (AMD EPYC)."]}